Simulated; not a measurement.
{"material": "Nb₃Rh on AlGaAs₂(110)", "family": "metallic compounds on III–V and II–VI semiconductors", "design": {"semiconductor": "AlGaAs2", "face": "(110)", "contact": "Nb3Rh"}, "name": "Nb₃Rh on AlGaAs₂(110)", "semiconductor": "AlGaAs2", "semiconductor_face": "(110)", "contact": "Nb3Rh", "contact_structure": "relaxed from COD 1538197", "contact_space_group": "Pm-3n", "spin": "none, so any magnetic order is left out", "terminating_element": null, "segregated_element": null, "method": "Periodic cells of alternating semiconductor and contact, each with two interfaces and its own orientation of the contact, which takes the strain. The learned potential PET-MAD chose each cell's endings and arrangement. Our DFT code then relaxed all but the semiconductor's middle in r²SCAN (PAW, 480 eV). A barrier joins r²SCAN's Fermi level to the bulk's HSE06 band edges through the electrostatic potential in that middle, with spin–orbit coupling in the valence edge. It and the interface energy are means of the cell's two interfaces. The interface energy is against the bulk semiconductor and the strained contact, whose strain energy is the learned potential's, at the chemical potentials given, which are in the middle of any range that is left free, and against the pure element for any added atoms. That with no reservoir has each cell at the potentials that favour it least, of those that the two crystals allow with the difference between the two mixed elements held as given. A relaxation has settled once its forces are under 0.12 eV/Å and the next step promises under 0.03 eV, or once they are under 0.35 eV/Å and two steps have gained under 0.03 eV.", "check_against_measurements": {"summary": "This method failed its comparison with measurements on such contacts. Against 47 published barriers of cleanly laid contacts on III–V crystals, nearly all pure metals and two on an antimony-covered face, it was 0.30 eV off (root mean square), and 0.19 eV too low on average. The difference between two contacts on one crystal was 0.22 eV off, which is worse than the 0.17 eV of predicting none, though the difference between two semiconductors under one metal did beat that. These compounds, the ordered alloys and interface energies are unchecked. So these values are this method's, and aren't known to be a real contact's.", "properties": {}}, "notes": ["with one cell, the barrier is that of the arrangement found, and another search could give a different one", "arsenic's chemical potential is against its layers as r²SCAN relaxed them, which lie much further apart than in grey arsenic", "every interface is clean and at 0 K; the search lets the outer 3 to 4 Å of each crystal mix, which for a reactive metal can take up most or all of the contact, as that may be only 11 Å thick", "the search is short and can miss the lowest arrangement, and the barriers have no image lowering or band bending", "the k-mesh is shifted to leave out the zone's centre, so states at a band's very edge aren't sampled; a negative barrier means that the Fermi level lies in the band, and its size is rough", "VASP supplied the band edges' small steps from the k-mesh to the true extrema, and the spin–orbit shift", "the two mixed elements' chemical potentials differ as the energies of formation of AlAs and GaAs do, or as nearly as the contact allows", "AlGaAs₂ is an ordered crystal, which stands for the alloy with equal parts", "a parent compound's calculated gap is 0.2 to 0.4 eV too narrow, so this crystal's is probably narrower than the real alloy's"], "caution": "Some of these results are doubtful; see the notes after them.", "electron_barrier_eV": 0.63, "hole_barrier_eV": 1.1, "hse06_band_gap_eV": 1.74, "interface_energy_J_per_m2": 0.75, "interface_energy_with_no_reservoir_J_per_m2": 1.06, "values_are": "means over the cells", "cells_without_a_result": 0, "barrier_standard_error_eV": 0.31, "barrier_standard_error_is": "from the difference between a cell's two interfaces", "chemical_potentials_against_the_elements_eV": {"Al": -0.79, "Ga": -0.45, "As": -0.45, "Nb": -0.21, "Rh": -0.63}, "cells": [{"contact_face": "(110)", "contact_strains_percent": [-4.5, -4.7], "area_angstrom2": 68.3, "formula": "Al19As42Ga20Nb42Rh16", "electron_barrier_eV": 0.63, "hole_barrier_eV": 1.1, "interface_energy_J_per_m2": 0.75, "rough_electron_barriers_at_the_semiconductors_upper_and_lower_faces_from_the_field_in_its_middle_eV": [0.33, 0.94], "k_mesh": [4, 4, 1], "largest_force_eV_per_angstrom": 0.056, "relaxation_settled": true, "thickest_mixed_layer_angstrom": 0.4, "contact_atoms": 58, "contact_atoms_over_3.6_angstrom_from_the_semiconductors": 33, "structure_from_the_learned_potential": {"lattice_angstrom": [[4.015, 5.667, 0.0], [-8.029, 5.667, 0.0], [1.285, -3.078, 40.149]], "species": ["Nb", "Nb", "Nb", "Nb", "Nb", "Nb", "Nb", "Nb", "Nb", "Nb", "Nb", "Nb", "Rh", "Rh", "Rh", "Rh", "As", "Ga", "As", "Nb", "As", "Ga", "As", "Al", "Al", "As", "Al", "As", "Ga", "As", "As", "As", "Ga", "Ga", "Al", "Al", "Al", "As", "As", "As", "Ga", "As", "Ga", "As", "Ga", "As", "Al", "Al", "Al", "As", "As", "As", "Ga", "As", "Ga", "As", "Ga", "As", "Al", "Al", "Al", "As", "As", "As", "Ga", "As", "Ga", "As", "Ga", "As", "Al", "Al", "Al", "As", "As", "As", "Ga", "As", "Ga", "As", "Ga", "As", "As", "As", "As", "Al", "Al", "Al", "Ga", "Ga", "Ga", "As", "As", "As", "As", "As", "Nb", "As", "Al", "Nb", "Nb", "Nb", "Nb", "Rh", "Rh", "Rh", "Rh", "Nb", "Nb", "Nb", "Nb", "Nb", "Nb", "Nb", "Nb", "Nb", "Nb", "Nb", "Nb", "Rh", "Rh", "Rh", "Rh", "Nb", "Nb", "Nb", "Nb", "Nb", "Nb", "Nb", "Nb", "Nb", "Nb", "Nb", "Nb", "Rh", "Rh", "Rh", "Rh"], "cartesian_positions_angstrom": [[-6.911, 7.31, -17.919], [-2.877, 4.448, -17.927], [0.104, 4.454, -17.89], [-3.91, 7.252, -17.856], [2.612, 5.858, -16.934], [-1.426, 8.668, -16.911], [-3.415, 10.089, -16.889], [0.614, 7.261, -16.856], [-4.934, 5.79, -15.999], [-5.931, 8.719, -15.97], [-1.855, 5.863, -15.975], [-0.869, 3.11, -15.902], [-7.496, 6.604, -15.256], [-3.381, 3.751, -15.204], [0.747, 5.016, -14.974], [-3.48, 7.983, -14.975], [-0.933, 7.644, -14.381], [-4.642, 10.291, -14.28], [2.122, 7.053, -14.248], [-1.916, 10.062, -13.904], [-5.666, 7.077, -13.715], [-3.335, 5.727, -13.585], [0.051, 4.293, -12.428], [-2.492, 7.93, -12.309], [-1.972, 2.868, -12.144], [-3.93, 9.955, -11.906], [-6.018, 8.605, -11.832], [-4.117, 4.157, -11.88], [0.024, 5.609, -10.249], [2.002, 7.106, -10.12], [-1.999, 7.016, -10.085], [-5.992, 7.108, -9.922], [-4.003, 11.424, -9.941], [-4.024, 5.631, -9.924], [-1.994, 2.817, -8.056], [-2.007, 8.47, -8.062], [-6.039, 8.548, -7.972], [-0.01, 4.277, -8.112], [-4.004, 9.908, -8.018], [-4.016, 4.196, -7.971], [-4.015, 5.667, -6.022], [-2.007, 7.089, -6.022], [4.015, 5.667, -6.022], [-6.022, 7.089, -6.022], [0.0, 5.667, -6.022], [-2.007, 1.422, -6.022], [-2.007, 8.5, -4.015], [2.007, 2.833, -4.015], [-2.007, 2.833, -4.015], [-4.015, 4.245, -4.015], [-4.015, 9.911, -4.015], [0.0, 4.245, -4.015], [-4.015, 5.667, -2.007], [-2.007, 7.089, -2.007], [4.015, 5.667, -2.007], [-6.022, 7.089, -2.007], [0.0, 5.667, -2.007], [-2.007, 1.422, -2.007], [-2.007, 8.5, 0.0], [-6.022, 8.5, 0.0], [-2.007, 2.833, 0.0], [-4.015, 4.245, 0.0], [-4.015, 9.911, 0.0], [0.0, 4.245, 0.0], [-4.015, 5.667, 2.007], [-2.007, 7.089, 2.007], [4.015, 5.667, 2.007], [-6.022, 7.089, 2.007], [0.0, 5.667, 2.007], [-2.007, 1.422, 2.007], [-2.007, 8.5, 4.015], [-6.022, 8.5, 4.015], [-2.007, 2.833, 4.015], [-4.015, 4.245, 4.015], [-4.015, 9.911, 4.015], [0.0, 4.245, 4.015], [-4.015, 5.667, 6.022], [-2.007, 7.089, 6.022], [4.015, 5.667, 6.022], [-6.022, 7.089, 6.022], [0.0, 5.667, 6.022], [-2.007, 1.422, 6.022], [-3.994, 9.836, 7.925], [-0.008, 4.262, 8.05], [-4.033, 4.222, 8.072], [-2.022, 2.868, 8.005], [-6.039, 8.484, 8.061], [-1.978, 8.423, 8.089], [-7.925, 5.859, 9.583], [-0.084, 5.788, 9.983], [-4.014, 5.583, 10.105], [1.97, 7.165, 10.086], [-5.877, 7.172, 10.167], [-2.114, 7.173, 10.283], [0.061, 3.76, 11.488], [-4.129, 9.984, 11.541], [0.029, 1.214, 12.05], [-4.266, 4.356, 12.338], [-2.195, 2.779, 12.361], [1.526, 5.614, 12.556], [-1.543, 5.656, 12.6], [-5.731, 8.394, 12.648], [-2.615, 8.303, 12.75], [-0.114, 7.699, 13.782], [-4.091, 6.376, 13.871], [-4.076, 10.537, 13.922], [-0.148, 3.486, 13.913], [2.395, 7.029, 14.704], [-6.608, 6.993, 14.73], [-1.638, 9.849, 14.744], [-2.623, 4.264, 14.73], [-0.09, 5.659, 15.547], [1.891, 4.191, 15.559], [-4.146, 8.413, 15.641], [-2.122, 7.032, 15.648], [-3.622, 11.298, 16.645], [0.403, 8.469, 16.603], [-4.654, 5.577, 16.648], [-0.625, 2.768, 16.622], [-6.136, 7.753, 17.565], [-2.105, 4.914, 17.545], [-2.134, 9.141, 17.567], [1.889, 6.312, 17.548], [-4.637, 9.855, 18.492], [-0.621, 7.018, 18.478], [-3.624, 7.031, 18.503], [0.397, 4.216, 18.47], [-6.136, 5.614, 19.452], [-2.122, 2.778, 19.438], [-4.124, 4.192, 19.443], [-0.115, 1.364, 19.446], [-5.631, 8.459, 20.401], [-1.618, 5.616, 20.393], [-2.621, 8.442, 20.41], [1.385, 5.602, 20.404], [-4.135, 10.57, 21.369], [-0.125, 7.728, 21.329], [-4.114, 6.322, 21.332], [-0.111, 3.498, 21.313]]}, "structure_relaxed_in_r2scan": {"lattice_angstrom": [[4.015, 5.667, 0.0], [-8.029, 5.667, 0.0], [1.29, -3.037, 40.191]], "species": ["Nb", "Nb", "Nb", "Nb", "Nb", "Nb", "Nb", "Nb", "Nb", "Nb", "Nb", "Nb", "Rh", "Rh", "Rh", "Rh", "As", "Ga", "As", "Nb", "As", "Ga", "As", "Al", "Al", "As", "Al", "As", "Ga", "As", "As", "As", "Ga", "Ga", "Al", "Al", "Al", "As", "As", "As", "Ga", "As", "Ga", "As", "Ga", "As", "Al", "Al", "Al", "As", "As", "As", "Ga", "As", "Ga", "As", "Ga", "As", "Al", "Al", "Al", "As", "As", "As", "Ga", "As", "Ga", "As", "Ga", "As", "Al", "Al", "Al", "As", "As", "As", "Ga", "As", "Ga", "As", "Ga", "As", "As", "As", "As", "Al", "Al", "Al", "Ga", "Ga", "Ga", "As", "As", "As", "As", "As", "Nb", "As", "Al", "Nb", "Nb", "Nb", "Nb", "Rh", "Rh", "Rh", "Rh", "Nb", "Nb", "Nb", "Nb", "Nb", "Nb", "Nb", "Nb", "Nb", "Nb", "Nb", "Nb", "Rh", "Rh", "Rh", "Rh", "Nb", "Nb", "Nb", "Nb", "Nb", "Nb", "Nb", "Nb", "Nb", "Nb", "Nb", "Nb", "Rh", "Rh", "Rh", "Rh"], "cartesian_positions_angstrom": [[-6.914, 7.305, -17.919], [-2.878, 4.413, -17.924], [0.13, 4.448, -17.855], [-3.894, 7.216, -17.835], [2.633, 5.838, -16.925], [-1.45, 8.633, -16.899], [-3.426, 10.057, -16.914], [0.602, 7.23, -16.824], [-4.938, 5.768, -15.959], [-5.882, 8.703, -15.949], [-1.855, 5.891, -16.013], [-0.848, 3.127, -15.862], [-7.463, 6.622, -15.294], [-3.386, 3.757, -15.255], [0.761, 4.966, -14.938], [-3.524, 7.977, -14.909], [-0.91, 7.598, -14.334], [-4.648, 10.349, -14.238], [2.118, 7.076, -14.245], [-1.887, 10.042, -13.915], [-5.677, 7.06, -13.675], [-3.26, 5.706, -13.585], [0.05, 4.277, -12.417], [-2.542, 7.962, -12.304], [-1.96, 2.872, -12.139], [-3.979, 9.951, -11.874], [-6.041, 8.599, -11.825], [-4.072, 4.171, -11.865], [0.014, 5.626, -10.269], [2.0, 7.113, -10.104], [-2.001, 7.047, -10.087], [-6.0, 7.1, -9.91], [-4.01, 11.423, -9.931], [-4.014, 5.643, -9.929], [-1.995, 2.826, -8.058], [-2.007, 8.484, -8.063], [-6.045, 8.547, -7.978], [-0.012, 4.293, -8.113], [-4.009, 9.912, -8.004], [-4.014, 4.212, -7.966], [-4.015, 5.667, -6.022], [-2.007, 7.089, -6.022], [4.015, 5.667, -6.022], [-6.022, 7.089, -6.022], [0.0, 5.667, -6.022], [-2.007, 1.422, -6.022], [-2.007, 8.5, -4.015], [2.007, 2.833, -4.015], [-2.007, 2.833, -4.015], [-4.015, 4.245, -4.015], [-4.015, 9.911, -4.015], [0.0, 4.245, -4.015], [-4.015, 5.667, -2.007], [-2.007, 7.089, -2.007], [4.015, 5.667, -2.007], [-6.022, 7.089, -2.007], [0.0, 5.667, -2.007], [-2.007, 1.422, -2.007], [-2.007, 8.5, 0.0], [-6.022, 8.5, 0.0], [-2.007, 2.833, 0.0], [-4.015, 4.245, 0.0], [-4.015, 9.911, 0.0], [0.0, 4.245, 0.0], [-4.015, 5.667, 2.007], [-2.007, 7.089, 2.007], [4.015, 5.667, 2.007], [-6.022, 7.089, 2.007], [0.0, 5.667, 2.007], [-2.007, 1.422, 2.007], [-2.007, 8.5, 4.015], [-6.022, 8.5, 4.015], [-2.007, 2.833, 4.015], [-4.015, 4.245, 4.015], [-4.015, 9.911, 4.015], [0.0, 4.245, 4.015], [-4.015, 5.667, 6.022], [-2.007, 7.089, 6.022], [4.015, 5.667, 6.022], [-6.022, 7.089, 6.022], [0.0, 5.667, 6.022], [-2.007, 1.422, 6.022], [-3.988, 9.819, 7.9], [-0.013, 4.257, 8.031], [-4.028, 4.22, 8.05], [-2.026, 2.849, 8.026], [-6.039, 8.476, 8.075], [-1.972, 8.416, 8.096], [-7.911, 5.832, 9.566], [-0.096, 5.808, 9.943], [-4.014, 5.567, 10.112], [1.974, 7.117, 10.069], [-5.886, 7.154, 10.139], [-2.116, 7.174, 10.275], [0.014, 3.806, 11.47], [-4.094, 9.993, 11.519], [0.01, 1.245, 12.025], [-4.293, 4.389, 12.364], [-2.228, 2.808, 12.321], [1.53, 5.637, 12.629], [-1.59, 5.665, 12.588], [-5.763, 8.41, 12.611], [-2.631, 8.333, 12.784], [-0.086, 7.709, 13.791], [-4.133, 6.392, 13.903], [-4.085, 10.538, 13.914], [-0.13, 3.542, 13.912], [2.418, 7.054, 14.694], [-6.609, 7.011, 14.666], [-1.632, 9.839, 14.766], [-2.616, 4.28, 14.717], [-0.083, 5.684, 15.59], [1.898, 4.21, 15.594], [-4.129, 8.444, 15.697], [-2.12, 7.049, 15.647], [-3.612, 11.331, 16.628], [0.397, 8.488, 16.596], [-4.644, 5.593, 16.67], [-0.623, 2.787, 16.627], [-6.135, 7.766, 17.568], [-2.103, 4.914, 17.557], [-2.131, 9.172, 17.59], [1.901, 6.348, 17.572], [-4.633, 9.876, 18.512], [-0.636, 7.035, 18.489], [-3.613, 7.053, 18.528], [0.413, 4.241, 18.494], [-6.125, 5.631, 19.456], [-2.122, 2.796, 19.461], [-4.119, 4.206, 19.474], [-0.111, 1.38, 19.467], [-5.622, 8.494, 20.44], [-1.612, 5.636, 20.428], [-2.621, 8.461, 20.447], [1.362, 5.601, 20.459], [-4.127, 10.601, 21.423], [-0.122, 7.751, 21.389], [-4.114, 6.338, 21.375], [-0.108, 3.487, 21.347]]}}], "notes_on_the_results": {"notes": ["in cell 1 the two interfaces together are rich in the semiconductor's anions, as the search could choose among a face's endings and add atoms; a real contact with fewer to draw on could have another barrier", "the search could add or remove atoms at the chemical potentials given, as if from a reservoir, and the interface energy includes what that gained; had the two crystals been their only source, with pure elements left over or the alloy's proportions shifted, the same cells would give 1.06 J/m², or less if those elements reacted in turn"]}, "run_times": ["structure search with the learned potential PET-MAD (139 atoms): 957 s on 16 vCPUs (AMD EPYC).", "r²SCAN relaxation in our DFT code (139 atoms): 280 s on 16 vCPUs (Intel Xeon).", "r²SCAN single point in our DFT code (139 atoms): 1,574 s on 16 vCPUs (Intel Xeon)."]}